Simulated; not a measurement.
{"material": "amorphous Zr₀.₉Nb₀.₁O₁.₄₉N₀.₃₇ on SiGe", "family": "amorphous insulators on silicon, germanium and other cubic channels", "design": {"channel": "SiGe", "host": "Zr", "guest": "Nb", "share": 0.1, "nitrogen": 0.2}, "what": "one periodic stack of amorphous Zr₀.₉Nb₀.₁O₁.₄₉N₀.₃₇ and SiGe(001), with two interfaces", "formula": "Nb4Zr37Ge44N18O73Si44", "method": "A stack is periodic, with two abrupt interfaces on SiGe(001), and has no native oxide, interlayer, hydrogen or fixed charge. The insulator has just enough extra anions to take the electrons of the faces' cut bonds. The channel is an unstrained, ordered cell of eight atoms, and not a random alloy. The insulator was melted and quenched between the faces by the learned potential PET-MAD, with every mass set to 25 u, under restraints that keep the channel whole, its back bonds free of anions, the anions apart and the film unpolarised. Then r²SCAN relaxed it for up to about eight steps at one k-point, with the channel's inner planes held, and lined up the two sides by the potentials at their atoms. The insulator's edges are medians over 6 cells of the glass alone, which PET-MAD quenched and r²SCAN relaxed. They are from PBE0 with 1/ε∞ of exact exchange, in one snapshot of PET-MAD's zero-point and 300 K vibrations. The channel's edges are HSE06's at r²SCAN's lattice, with the valence edge raised as spin–orbit coupling raises r²SCAN's. The code is our DFT code, but for the channel's lattice and spin–orbit shift and the glass's ε∞, which are VASP's.", "check_against_measurements": {"summary": "This method failed its check, against internal photoemission from one group on 12 channels and photoemission from seven groups on silicon. Between channels, a change in the insulator's conduction edge over the channel's valence edge was 0.68 eV off (root mean square), where 0.5 was allowed and predicting no change gives 0.70. A change of insulator was 0.69 eV off for electrons, against 0.64, and 0.87 for holes, against 0.92. Without silica, both were about twice as far off as predicting no change. Against internal photoemission, the conduction edges of insulators other than silica lay 0.5 eV too low on silicon, on average, and 0.5 eV too high on germanium. Barriers for holes were 0.7 eV too high on average, and Al₂O₃'s and HfO₂'s on silicon 0.9 to 2.3 eV too high. Nine of the alloy channels weren't compared, SiGe among them. The channel's gap, which the barrier for electrons subtracts, is unchecked, as are the density, the permittivity and the bonds.", "properties": {}}, "caveats": ["The potential feels no long-range field, and it sets where the ions near the interface end up, and so the interface's dipole. Melting eight pairs again in r²SCAN moved their mean barriers by up to 0.7 eV, and the standard errors leave that out.", "A stack has a gap if r²SCAN gives it over 0.3 eV at its one k-point. The others are averaged in, and the mean is unsound if they are the majority.", "By our own rule, a cell is partly crystallised if its cations' strongest Bragg peak is over half a perfect crystal's. Glassy ones have 0.15 to 0.4 of it, and some lie between.", "The hybrid's gaps of these glasses can miss those of real films by about 2 eV either way. Silica's is 9.9 eV against a measured 8.9 (Afanas'ev and Stesmans, 2000)."], "this_stack": {"electron_barrier_ev": 0.329, "hole_barrier_ev": 2.739, "r2scan_gap_at_one_k_point_ev": 0.946}, "mean_of_all_stacks": {"electron_barrier_ev": 0.76, "hole_barrier_ev": 2.308, "percent_with_a_gap": 100.0}, "partly_crystallised": false, "strongest_bragg_peak_of_the_cations": 0.281, "mean_atom_of_the_channel_faces": {"bonds_to_insulator_anions": 2.125, "bonds_to_insulator_cations": 0.0, "bonds_along_the_face": 0.0, "share_with_under_four_bonds": 0.0}, "largest_force_left_ev_angstrom": 0.071, "quench_ps": 13.8, "structure_from_learned_potential": {"lattice_angstrom": [[11.106, 0.0, 0.0], [0.0, 11.106, 0.0], [0.0, 0.0, 30.231]], "sites_fractional": [["Si", 0.9808, 0.9864, 0.4611], ["Ge", 0.2629, 0.2731, 0.4636], ["Si", 0.9755, 0.4622, 0.4619], ["Ge", 0.2676, 0.7577, 0.4611], ["Si", 0.4682, 0.9789, 0.4614], ["Ge", 0.7615, 0.2635, 0.4541], ["Si", 0.4752, 0.4736, 0.4634], ["Ge", 0.7582, 0.7799, 0.4588], ["Si", 0.1156, 0.3683, 0.4137], ["Ge", 0.3754, 0.1286, 0.4155], ["Si", 0.1184, 0.8709, 0.417], ["Ge", 0.3894, 0.6252, 0.4146], ["Si", 0.6078, 0.3708, 0.4136], ["Ge", 0.8847, 0.1246, 0.4118], ["Si", 0.6143, 0.8841, 0.4135], ["Ge", 0.8832, 0.6254, 0.4186], ["Si", 0.004, 0.2476, 0.3658], ["Ge", 0.2423, 0.0014, 0.3701], ["Si", 0.0024, 0.7479, 0.369], ["Ge", 0.2474, 0.5022, 0.3702], ["Si", 0.499, 0.2448, 0.3668], ["Ge", 0.7461, 0.0035, 0.368], ["Si", 0.5052, 0.7504, 0.3672], ["Ge", 0.7436, 0.5025, 0.3709], ["Si", 0.1223, 0.125, 0.3215], ["Ge", 0.3778, 0.375, 0.3215], ["Si", 0.1223, 0.625, 0.3215], ["Ge", 0.3778, 0.875, 0.3215], ["Si", 0.6223, 0.125, 0.3215], ["Ge", 0.8778, 0.375, 0.3215], ["Si", 0.6223, 0.625, 0.3215], ["Ge", 0.8778, 0.875, 0.3215], ["Si", 0.0027, 0.0, 0.2755], ["Ge", 0.2472, 0.25, 0.2755], ["Si", 0.0027, 0.5, 0.2755], ["Ge", 0.2472, 0.75, 0.2755], ["Si", 0.5027, 0.0, 0.2755], ["Ge", 0.7472, 0.25, 0.2755], ["Si", 0.5027, 0.5, 0.2755], ["Ge", 0.7472, 0.75, 0.2755], ["Si", 0.1223, 0.375, 0.2296], ["Ge", 0.3778, 0.125, 0.2296], ["Si", 0.1223, 0.875, 0.2296], ["Ge", 0.3778, 0.625, 0.2296], ["Si", 0.6223, 0.375, 0.2296], ["Ge", 0.8778, 0.125, 0.2296], ["Si", 0.6223, 0.875, 0.2296], ["Ge", 0.8778, 0.625, 0.2296], ["Si", 0.0027, 0.25, 0.1837], ["Ge", 0.2472, 0.0, 0.1837], ["Si", 0.0027, 0.75, 0.1837], ["Ge", 0.2472, 0.5, 0.1837], ["Si", 0.5027, 0.25, 0.1837], ["Ge", 0.7472, 0.0, 0.1837], ["Si", 0.5027, 0.75, 0.1837], ["Ge", 0.7472, 0.5, 0.1837], ["Si", 0.1223, 0.125, 0.1378], ["Ge", 0.3778, 0.375, 0.1378], ["Si", 0.1223, 0.625, 0.1378], ["Ge", 0.3778, 0.875, 0.1378], ["Si", 0.6223, 0.125, 0.1378], ["Ge", 0.8778, 0.375, 0.1378], ["Si", 0.6223, 0.625, 0.1378], ["Ge", 0.8778, 0.875, 0.1378], ["Si", 0.0037, 0.0015, 0.0927], ["Ge", 0.2513, 0.2523, 0.0888], ["Si", 0.0031, 0.5071, 0.0928], ["Ge", 0.2507, 0.7456, 0.0944], ["Si", 0.5049, 0.0028, 0.0898], ["Ge", 0.7402, 0.2547, 0.0917], ["Si", 0.5066, 0.4992, 0.0898], ["Ge", 0.7478, 0.7517, 0.0888], ["Si", 0.1367, 0.401, 0.0474], ["Ge", 0.3893, 0.1298, 0.04], ["Si", 0.1312, 0.8762, 0.0509], ["Ge", 0.3974, 0.6494, 0.0477], ["Si", 0.6128, 0.364, 0.0411], ["Ge", 0.8832, 0.1346, 0.0494], ["Si", 0.6263, 0.8836, 0.0415], ["Ge", 0.8888, 0.6329, 0.044], ["Si", 0.0026, 0.2805, 0.0109], ["Ge", 0.2767, 0.9653, 0.9998], ["Si", 0.0318, 0.752, 0.0015], ["Ge", 0.2468, 0.5524, 0.9984], ["Si", 0.5134, 0.1958, 0.9774], ["Ge", 0.7537, 0.0247, 0.995], ["Si", 0.5026, 0.7783, 0.9905], ["Ge", 0.7832, 0.4697, 0.0048], ["O", 0.8494, 0.3923, 0.4736], ["Zr", 0.7417, 0.7226, 0.8187], ["O", 0.9943, 0.8919, 0.7456], ["O", 0.2424, 0.9644, 0.7017], ["O", 0.2131, 0.4024, 0.779], ["O", 0.1771, 0.2454, 0.6117], ["O", 0.1128, 0.0182, 0.6052], ["Zr", 0.0615, 0.753, 0.7901], ["O", 0.049, 0.4731, 0.508], ["O", 0.2492, 0.1728, 0.7682], ["O", 0.6601, 0.1473, 0.6288], ["O", 0.0369, 0.0026, 0.886], ["O", 0.9842, 0.3539, 0.8485], ["N", 0.8297, 0.0056, 0.9392], ["O", 0.4331, 0.6381, 0.7049], ["N", 0.3864, 0.07, 0.608], ["Zr", 0.7551, 0.1513, 0.9003], ["Zr", 0.8026, 0.8991, 0.5505], ["O", 0.2875, 0.5247, 0.9409], ["Nb", 0.8931, 0.3957, 0.9156], ["O", 0.9503, 0.2782, 0.5545], ["Zr", 0.9289, 0.466, 0.7998], ["Zr", 0.8252, 0.086, 0.652], ["O", 0.4392, 0.8625, 0.7602], ["O", 0.8074, 0.5522, 0.8386], ["N", 0.3829, 0.9383, 0.8659], ["O", 0.1652, 0.9065, 0.8095], ["Nb", 0.522, 0.4308, 0.5877], ["O", 0.2686, 0.4357, 0.8636], ["Zr", 0.0834, 0.1572, 0.5547], ["N", 0.1839, 0.6908, 0.7359], ["O", 0.4777, 0.8472, 0.6623], ["O", 0.8276, 0.1839, 0.7117], ["O", 0.8755, 0.2632, 0.6362], ["Zr", 0.6507, 0.4231, 0.8358], ["Zr", 0.0503, 0.8457, 0.6246], ["O", 0.8363, 0.0646, 0.5819], ["O", 0.0737, 0.7635, 0.889], ["Zr", 0.4893, 0.2827, 0.6968], ["O", 0.3674, 0.8816, 0.4751], ["O", 0.7258, 0.8308, 0.7621], ["N", 0.8989, 0.3616, 0.9809], ["Zr", 0.6093, 0.7379, 0.636], ["O", 0.6589, 0.1538, 0.9701], ["O", 0.9241, 0.4832, 0.6526], ["O", 0.9781, 0.8453, 0.9644], ["Zr", 0.0288, 0.1761, 0.852], ["N", 0.2342, 0.6791, 0.5107], ["O", 0.572, 0.8265, 0.9393], ["Zr", 0.3115, 0.5406, 0.7478], ["O", 0.8777, 0.5854, 0.5569], ["O", 0.0068, 0.1467, 0.7846], ["O", 0.6863, 0.4016, 0.6954], ["N", 0.5938, 0.6045, 0.5932], ["Zr", 0.5381, 0.0129, 0.6373], ["O", 0.6642, 0.886, 0.6017], ["Nb", 0.8503, 0.3563, 0.6897], ["O", 0.6418, 0.585, 0.7836], ["O", 0.2078, 0.1867, 0.8576], ["Zr", 0.016, 0.0519, 0.9533], ["O", 0.4774, 0.3263, 0.8462], ["Zr", 0.8524, 0.8176, 0.7098], ["Zr", 0.7337, 0.2313, 0.567], ["Zr", 0.4182, 0.7809, 0.8212], ["O", 0.7732, 0.5259, 0.9467], ["O", 0.5662, 0.5086, 0.5044], ["O", 0.731, 0.4087, 0.5765], ["Zr", 0.6469, 0.644, 0.9233], ["O", 0.7027, 0.6798, 0.6879], ["O", 0.0929, 0.1429, 0.6989], ["Zr", 0.1308, 0.0283, 0.7533], ["O", 0.3773, 0.8522, 0.9764], ["O", 0.0296, 0.0462, 0.5063], ["N", 0.3416, 0.4142, 0.4807], ["O", 0.0115, 0.5186, 0.9114], ["Zr", 0.2332, 0.0968, 0.6487], ["O", 0.7133, 0.9505, 0.6882], ["Zr", 0.265, 0.3987, 0.6311], ["O", 0.13, 0.4834, 0.5919], ["Zr", 0.4092, 0.1528, 0.5465], ["O", 0.1941, 0.9775, 0.9468], ["O", 0.8432, 0.1132, 0.844], ["N", 0.4682, 0.397, 0.6452], ["Zr", 0.9512, 0.4462, 0.5829], ["O", 0.6497, 0.0863, 0.7778], ["O", 0.3824, 0.6174, 0.7994], ["Zr", 0.2055, 0.8985, 0.8808], ["O", 0.5067, 0.0442, 0.5076], ["Nb", 0.5043, 0.9645, 0.9064], ["O", 0.7712, 0.7462, 0.8911], ["O", 0.9479, 0.2124, 0.915], ["Zr", 0.5881, 0.5451, 0.7243], ["N", 0.4635, 0.4071, 0.743], ["O", 0.4764, 0.3148, 0.9498], ["O", 0.212, 0.775, 0.6416], ["Zr", 0.8076, 0.1741, 0.7805], ["O", 0.075, 0.5897, 0.8225], ["N", 0.9798, 0.4024, 0.732], ["Zr", 0.3102, 0.7907, 0.6955], ["O", 0.4522, 0.0837, 0.9464], ["O", 0.9692, 0.7211, 0.6677], ["O", 0.1312, 0.66, 0.9803], ["Zr", 0.2242, 0.5148, 0.5269], ["Zr", 0.3089, 0.2918, 0.82], ["O", 0.5497, 0.6393, 0.979], ["O", 0.5098, 0.0877, 0.6991], ["Zr", 0.4213, 0.4318, 0.9039], ["Zr", 0.7052, 0.5896, 0.5388], ["O", 0.6177, 0.053, 0.8765], ["O", 0.9059, 0.8118, 0.8272], ["O", 0.9319, 0.9421, 0.6627], ["N", 0.5557, 0.538, 0.8828], ["N", 0.775, 0.3475, 0.789], ["Zr", 0.0422, 0.5756, 0.7], ["O", 0.3576, 0.4704, 0.575], ["O", 0.9425, 0.8214, 0.5739], ["N", 0.2384, 0.2058, 0.5204], ["O", 0.8649, 0.9049, 0.4805], ["N", 0.7061, 0.7632, 0.5159], ["Zr", 0.154, 0.3017, 0.7259], ["Zr", 0.1619, 0.5849, 0.8844], ["O", 0.2816, 0.7286, 0.8685], ["O", 0.0933, 0.1883, 0.9843], ["N", 0.7433, 0.3376, 0.8884], ["O", 0.3072, 0.251, 0.6826], ["O", 0.9271, 0.6502, 0.7531], ["N", 0.1949, 0.4644, 0.6895], ["Zr", 0.591, 0.9561, 0.742], ["Zr", 0.9144, 0.8479, 0.8952], ["O", 0.733, 0.1873, 0.5043], ["O", 0.5845, 0.7886, 0.8423], ["N", 0.5391, 0.2722, 0.5616]]}, "structure_after_r2scan": {"lattice_angstrom": [[11.106, 0.0, 0.0], [0.0, 11.106, 0.0], [0.0, 0.0, 30.231]], "sites_fractional": [["Si", 0.9796, 0.9836, 0.4595], ["Ge", 0.2626, 0.2696, 0.4635], ["Si", 0.9738, 0.4603, 0.4611], ["Ge", 0.2659, 0.7554, 0.4607], ["Si", 0.4684, 0.9747, 0.4606], ["Ge", 0.7618, 0.2627, 0.4537], ["Si", 0.4738, 0.4705, 0.4617], ["Ge", 0.7585, 0.7746, 0.4574], ["Si", 0.115, 0.3648, 0.4139], ["Ge", 0.3762, 0.1267, 0.4155], ["Si", 0.1187, 0.868, 0.4169], ["Ge", 0.3878, 0.6249, 0.4145], ["Si", 0.6074, 0.3673, 0.4134], ["Ge", 0.8847, 0.1254, 0.4114], ["Si", 0.6149, 0.8802, 0.4135], ["Ge", 0.8838, 0.6238, 0.4179], ["Si", 0.0038, 0.2476, 0.365], ["Ge", 0.2419, 0.9996, 0.3698], ["Si", 0.0021, 0.7479, 0.3683], ["Ge", 0.2468, 0.5001, 0.3699], ["Si", 0.4983, 0.2435, 0.3661], ["Ge", 0.7455, 0.0021, 0.3677], ["Si", 0.5035, 0.7491, 0.3667], ["Ge", 0.7433, 0.5, 0.3705], ["Si", 0.1223, 0.125, 0.3215], ["Ge", 0.3778, 0.375, 0.3215], ["Si", 0.1223, 0.625, 0.3215], ["Ge", 0.3778, 0.875, 0.3215], ["Si", 0.6223, 0.125, 0.3215], ["Ge", 0.8778, 0.375, 0.3215], ["Si", 0.6223, 0.625, 0.3215], ["Ge", 0.8778, 0.875, 0.3215], ["Si", 0.0027, 0.0, 0.2755], ["Ge", 0.2472, 0.25, 0.2755], ["Si", 0.0027, 0.5, 0.2755], ["Ge", 0.2472, 0.75, 0.2755], ["Si", 0.5027, 0.0, 0.2755], ["Ge", 0.7472, 0.25, 0.2755], ["Si", 0.5027, 0.5, 0.2755], ["Ge", 0.7472, 0.75, 0.2755], ["Si", 0.1223, 0.375, 0.2296], ["Ge", 0.3778, 0.125, 0.2296], ["Si", 0.1223, 0.875, 0.2296], ["Ge", 0.3778, 0.625, 0.2296], ["Si", 0.6223, 0.375, 0.2296], ["Ge", 0.8778, 0.125, 0.2296], ["Si", 0.6223, 0.875, 0.2296], ["Ge", 0.8778, 0.625, 0.2296], ["Si", 0.0027, 0.25, 0.1837], ["Ge", 0.2472, 0.0, 0.1837], ["Si", 0.0027, 0.75, 0.1837], ["Ge", 0.2472, 0.5, 0.1837], ["Si", 0.5027, 0.25, 0.1837], ["Ge", 0.7472, 0.0, 0.1837], ["Si", 0.5027, 0.75, 0.1837], ["Ge", 0.7472, 0.5, 0.1837], ["Si", 0.1223, 0.125, 0.1378], ["Ge", 0.3778, 0.375, 0.1378], ["Si", 0.1223, 0.625, 0.1378], ["Ge", 0.3778, 0.875, 0.1378], ["Si", 0.6223, 0.125, 0.1378], ["Ge", 0.8778, 0.375, 0.1378], ["Si", 0.6223, 0.625, 0.1378], ["Ge", 0.8778, 0.875, 0.1378], ["Si", 0.0026, 0.0008, 0.0928], ["Ge", 0.2506, 0.251, 0.0893], ["Si", 0.0026, 0.5062, 0.0927], ["Ge", 0.2494, 0.7457, 0.0945], ["Si", 0.5024, 0.002, 0.0898], ["Ge", 0.7397, 0.2538, 0.0916], ["Si", 0.5051, 0.4984, 0.089], ["Ge", 0.7471, 0.7505, 0.0893], ["Si", 0.1311, 0.3935, 0.0469], ["Ge", 0.381, 0.125, 0.04], ["Si", 0.1245, 0.8707, 0.0507], ["Ge", 0.3886, 0.6426, 0.0462], ["Si", 0.6094, 0.359, 0.0398], ["Ge", 0.8789, 0.1286, 0.0489], ["Si", 0.6212, 0.8777, 0.0417], ["Ge", 0.8818, 0.6264, 0.0434], ["Si", 0.9975, 0.2714, 0.0102], ["Ge", 0.2688, 0.9599, 0.9995], ["Si", 0.0246, 0.7445, 0.0024], ["Ge", 0.2374, 0.5446, 0.9983], ["Si", 0.5071, 0.1972, 0.98], ["Ge", 0.7463, 0.0181, 0.9953], ["Si", 0.4969, 0.7694, 0.9918], ["Ge", 0.7801, 0.4602, 0.0046], ["O", 0.8455, 0.3947, 0.474], ["Zr", 0.7349, 0.7117, 0.8171], ["O", 0.9915, 0.878, 0.7448], ["O", 0.2365, 0.9536, 0.7006], ["O", 0.2158, 0.3904, 0.7783], ["O", 0.1753, 0.2356, 0.6118], ["O", 0.1142, 0.0075, 0.6044], ["Zr", 0.0566, 0.7401, 0.7897], ["O", 0.0501, 0.4678, 0.507], ["O", 0.2402, 0.1606, 0.769], ["O", 0.6605, 0.1338, 0.6261], ["O", 0.0252, 0.9895, 0.8856], ["O", 0.975, 0.3403, 0.8481], ["N", 0.8208, 0.9955, 0.9396], ["O", 0.4308, 0.6263, 0.7035], ["N", 0.3857, 0.0673, 0.607], ["Zr", 0.7407, 0.139, 0.901], ["Zr", 0.8055, 0.8916, 0.5482], ["O", 0.278, 0.5191, 0.9402], ["Nb", 0.8829, 0.3825, 0.9147], ["O", 0.9519, 0.27, 0.5536], ["Zr", 0.9194, 0.4524, 0.7997], ["Zr", 0.8245, 0.0719, 0.6511], ["O", 0.4278, 0.8533, 0.7568], ["O", 0.7998, 0.5396, 0.838], ["N", 0.3737, 0.9202, 0.8697], ["O", 0.1593, 0.8965, 0.8087], ["Nb", 0.523, 0.4233, 0.5867], ["O", 0.2576, 0.4215, 0.8644], ["Zr", 0.0838, 0.1482, 0.5544], ["N", 0.1838, 0.6777, 0.7362], ["O", 0.4762, 0.8366, 0.6604], ["O", 0.8228, 0.1717, 0.7106], ["O", 0.8746, 0.2478, 0.6353], ["Zr", 0.639, 0.4135, 0.8338], ["Zr", 0.0514, 0.8336, 0.6229], ["O", 0.8394, 0.0549, 0.5807], ["O", 0.0634, 0.751, 0.8911], ["Zr", 0.4855, 0.2694, 0.6955], ["O", 0.365, 0.8805, 0.4745], ["O", 0.7248, 0.819, 0.7601], ["N", 0.8927, 0.3508, 0.9799], ["Zr", 0.6091, 0.7293, 0.6338], ["O", 0.6501, 0.1463, 0.9705], ["O", 0.9254, 0.4683, 0.6513], ["O", 0.9673, 0.8346, 0.9648], ["Zr", 0.0147, 0.1616, 0.8515], ["N", 0.2355, 0.6757, 0.5106], ["O", 0.5695, 0.8183, 0.9406], ["Zr", 0.3129, 0.5288, 0.7474], ["O", 0.8799, 0.5793, 0.5551], ["O", 0.9955, 0.1295, 0.7843], ["O", 0.6899, 0.3933, 0.6934], ["N", 0.5969, 0.5933, 0.5916], ["Zr", 0.5365, 0.0029, 0.6351], ["O", 0.6646, 0.8759, 0.5995], ["Nb", 0.8507, 0.3422, 0.6882], ["O", 0.6435, 0.5706, 0.7809], ["O", 0.1932, 0.1715, 0.8577], ["Zr", 0.0085, 0.0428, 0.9531], ["O", 0.4684, 0.3171, 0.8466], ["Zr", 0.8517, 0.8041, 0.708], ["Zr", 0.7378, 0.2229, 0.5662], ["Zr", 0.4061, 0.7743, 0.8189], ["O", 0.7644, 0.5149, 0.9464], ["O", 0.5656, 0.5021, 0.503], ["O", 0.7381, 0.4001, 0.5756], ["Zr", 0.6403, 0.6338, 0.9233], ["O", 0.7019, 0.6716, 0.6858], ["O", 0.0897, 0.134, 0.6984], ["Zr", 0.1242, 0.0163, 0.7522], ["O", 0.3778, 0.8544, 0.9746], ["O", 0.031, 0.0406, 0.5048], ["N", 0.341, 0.4115, 0.4803], ["O", 0.9998, 0.5076, 0.9101], ["Zr", 0.232, 0.0858, 0.6483], ["O", 0.7126, 0.9382, 0.6867], ["Zr", 0.2639, 0.3888, 0.63], ["O", 0.1306, 0.476, 0.5918], ["Zr", 0.4096, 0.1471, 0.5451], ["O", 0.1848, 0.9675, 0.9463], ["O", 0.8285, 0.102, 0.844], ["N", 0.468, 0.3843, 0.6439], ["Zr", 0.9507, 0.4393, 0.5809], ["O", 0.64, 0.0718, 0.7759], ["O", 0.3865, 0.6067, 0.7981], ["Zr", 0.1934, 0.8857, 0.8798], ["O", 0.5091, 0.0379, 0.5073], ["Nb", 0.4873, 0.9563, 0.9127], ["O", 0.7573, 0.7391, 0.8888], ["O", 0.9371, 0.1999, 0.9148], ["Zr", 0.5884, 0.5334, 0.7217], ["N", 0.4675, 0.3962, 0.7418], ["O", 0.4714, 0.3137, 0.95], ["O", 0.2114, 0.7629, 0.6417], ["Zr", 0.7981, 0.1581, 0.7797], ["O", 0.065, 0.5749, 0.8217], ["N", 0.9769, 0.3917, 0.7316], ["Zr", 0.3095, 0.7797, 0.6958], ["O", 0.4393, 0.0866, 0.9483], ["O", 0.9683, 0.7076, 0.6654], ["O", 0.1249, 0.6542, 0.9808], ["Zr", 0.2245, 0.5113, 0.5266], ["Zr", 0.2985, 0.2775, 0.8221], ["O", 0.5387, 0.6297, 0.9776], ["O", 0.5083, 0.0743, 0.697], ["Zr", 0.4131, 0.4254, 0.9038], ["Zr", 0.7072, 0.5793, 0.5365], ["O", 0.6025, 0.0384, 0.8805], ["O", 0.9015, 0.7972, 0.8273], ["O", 0.9327, 0.9285, 0.6615], ["N", 0.5492, 0.5304, 0.8813], ["N", 0.7671, 0.3318, 0.7895], ["Zr", 0.0409, 0.5638, 0.6987], ["O", 0.3584, 0.4627, 0.5745], ["O", 0.9446, 0.813, 0.5718], ["N", 0.2385, 0.2019, 0.5206], ["O", 0.8627, 0.9029, 0.4786], ["N", 0.7095, 0.7537, 0.5148], ["Zr", 0.1514, 0.2914, 0.7257], ["Zr", 0.15, 0.5729, 0.8841], ["O", 0.2638, 0.7156, 0.8623], ["O", 0.087, 0.1807, 0.9822], ["N", 0.734, 0.3274, 0.8874], ["O", 0.3049, 0.2399, 0.6829], ["O", 0.9265, 0.64, 0.751], ["N", 0.1938, 0.4526, 0.6891], ["Zr", 0.587, 0.9398, 0.7401], ["Zr", 0.9033, 0.8366, 0.8962], ["O", 0.7366, 0.1817, 0.5035], ["O", 0.5754, 0.7797, 0.8345], ["N", 0.5423, 0.2664, 0.5599]]}, "definitions": "The barrier for holes is the channel's valence edge less the insulator's, and that for electrons is the insulator's conduction edge less the channel's. By our own rule, the glass's valence edge passes over one filled level for every 20 anions, which in oxides usually puts it 0.2 to 0.7 eV under the highest, and with nitrogen can put it further. Its conduction edge passes over up to as many empty levels that are spread over fewer than ten atoms.", "run_times": ["r²SCAN and HSE06 on the channel's crystal in our DFT code (8 atoms): 40 s on 16 vCPUs (AMD EPYC).", "melt, quench and vibrations of the glass with PET-MAD, 6 runs (106 atoms): 1,723 to 1,831 s each on 4 vCPUs (Intel Xeon).", "r²SCAN relaxation of the glass in our DFT code, 6 runs (106 atoms): 242 to 762 s each on 16 vCPUs (AMD EPYC, Intel Xeon).", "levels of the glass in our DFT code, once with HSE06 and twice with dielectric-dependent PBE0, 6 runs (106 atoms): 214 to 506 s each on 16 vCPUs (AMD EPYC, Intel Xeon).", "melt and quench of the insulator on the channel with PET-MAD, 10 runs (220 atoms): 772 to 1,975 s each on 16 vCPUs (AMD EPYC, Intel Xeon).", "r²SCAN relaxation of the stack in our DFT code, 10 runs (220 atoms): 155 to 666 s each on 16 vCPUs (AMD EPYC, Intel Xeon)."]}